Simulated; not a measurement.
{"step": "Ru(CH2CHCHCH2)* → Ru(CH2CHCHCH)* + H*", "face": "Ru(0001)", "about": "Part of a network of reactions for the thermal atomic layer deposition of Ru on itself. The slab was cut from the crystal at rev-vdW-DF2's lattice (a = 2.711, c = 4.276 Å), and is 6.4 Å thick, with its lowest 50% of atoms held. In rev-vdW-DF2's tests of this slab with Cl, CO and an adatom, a finer k-mesh than the energies' moved an energy of adsorption by up to 0.01 eV (0.5%), a wider cell (where the site was the same) by 0.01 eV (0.6%), and more held layers by 0.07 eV (3.3%), where the percentages are of those energies' mean size.", "method": "Plane-wave PAW DFT in our DFT code. rev-vdW-DF2 made the structures and vibrations, from starts that learned potentials proposed, and r²SCAN+rVV10, optB88-vdW and RPBE are single points on those structures. optB88-vdW is close kin to rev-vdW-DF2, so their agreement shows little, and RPBE has no dispersion, so it binds large fragments too weakly. A star marks what is adsorbed. Each fragment is alone in its cell on a clean face, where a film that grows is crowded and rough. Energies are electronic, with no zero-point energy unless they say so. The slab is Ru64, with its lowest 32 atoms held, in a cell of 1.02 nm² by 25 Å, with a dipole correction. Its k-mesh is 2×2 shifted for structures and 3×3 shifted for energies, which are extrapolated from a Gaussian smearing of 0.2 eV. Each energy had a search for lower electronic states. rev-vdW-DF2's also tested for a magnet, and the other methods have spin only where it found one. Wavenumbers are with the slab held still, so by the reduced mass the stretch of a bond to one of its atoms is too low, by up to about half where that atom is much the lighter. Reactants and products are each at their lowest found, and apart, from runs that aren't among those timed here. Atoms count as bonded within 1.22 times the sum of their covalent radii plus 0.1 Å, and hollows of different stacking aren't told apart.", "search": "The learned potential PET-MAD began 18 scans and 40 guesses with the bonds half made, and refined the lowest, which it also tried at 24 other places. Another learned potential climbed from 32 copies of the lowest tops. DFT tried 3 of the lowest paths, and a lower one may exist. Moves between sites and conformers are taken to be faster than the step. One calculator jumped between all these structures, which is the likely cause of any warning on its trajectory's energy.", "known_errors": ["Against 15 barriers of small molecules on Ru, Rh, Ir and NiAl, derived from measurements (three are those of functionals that match molecular beams, one of them RPBE), the mean absolute error was 0.41 eV (46% of the mean size) in rev-vdW-DF2, 0.50 (55%) in r²SCAN+rVV10, 0.35 (39%) in optB88-vdW and 0.16 (18%) in RPBE. On average rev-vdW-DF2 put the 7 from the gas 0.56 eV (77%) too low, the 5 splittings on the surface 0.29 eV (31%) too low and the 3 recombinations 0.28 eV (22%) too high. In rev-vdW-DF2, 29 differences between them of over 0.2 eV (0.87 on average) were 58% off, and 86% had the right sign. So rev-vdW-DF2 missed our pass mark (0.2 eV and 25%, with differences under 50% off and 85% right in sign). RPBE met it. Trends between faces are barely tested. No measured case had a halogen, a precursor or a large ligand, or was on Mo or a silicide.", "In all 26 whole reactions that were checked against tabulated enthalpies (of metal halides, carbonyls and RuO₄), all four methods put the way from the gaseous precursor to the film too far uphill, by a mean 1.6 to 1.9 eV a molecule (47% to 57% of the mean size). Their spread doesn't show this error, and how it's shared among the steps is unknown.", "A random 162 steps were searched again on PET-MAD alone, about three times as hard and from another seed. In rev-vdW-DF2 its top was over 0.1 eV lower (about 14% of a typical barrier) in 24, and that much higher in 11. Only 10 of the lower ones were converged saddles that lead to the products, and those were at most 0.5 eV lower.", "As a test of the program alone, VASP made r²SCAN+rVV10 single points on the same structures for 1099 steps of smaller fragments without spin. Its barriers differed from our DFT code's by a mean 0.004 eV (0.6% of their mean size), and by at most 0.03."], "outcome": "The top is a saddle that was converged on DFT's forces, with a negative curvature along its mode. DFT relaxations from its two sides gave the structures before and after it. Those could stop at 0.05 eV/Å, so either may be a shelf and no true minimum.", "top_above_the_reactants_eV": {"rev-vdW-DF2": 0.35, "r²SCAN+rVV10": 0.37, "optB88-vdW": 0.4, "RPBE": 0.51, "range": "0.16 eV, 39% of their mean size (0.05 eV without RPBE)"}, "reaction_energy_eV": {"rev-vdW-DF2": -0.28, "r²SCAN+rVV10": -0.3, "optB88-vdW": -0.22, "RPBE": -0.12, "range": "0.18 eV, 78% of their mean size (0.08 eV without RPBE)", "signs": "agree"}, "rates": {"about": "By transition-state theory, at kT/h over the highest in free energy of the top and the two sides, with no tunnelling, diffusion or count of equivalent paths. Where two fragments meet, a constant is per site, and is to be multiplied by both coverages. The adsorbate's atoms vibrate harmonically on a rigid slab, with imaginary modes and those under 50 cm⁻¹ raised to that, which understates the entropy of what is loosely bound.", "°C": [200, 300, 400], "forward": {"rev-vdW-DF2_zero_point_change_to_the_top_eV": -0.16, "rev-vdW-DF2_prefactor_over_the_top_at_300_°C_per_s": "5.5e+12", "log10_rate_constant_per_s": {"rev-vdW-DF2": [10.6, 11.1, 11.4], "r²SCAN+rVV10": [10.4, 10.8, 11.2], "optB88-vdW": [10.1, 10.6, 11.0], "RPBE": [8.9, 9.6, 10.1], "range": [1.7, 1.5, 1.3], "range_without_RPBE": [0.5, 0.5, 0.4]}}, "backward": {"rev-vdW-DF2_zero_point_change_to_the_top_eV": -0.01, "rev-vdW-DF2_prefactor_over_the_top_at_300_°C_per_s": "1.2e+13", "log10_rate_constant_per_s": {"rev-vdW-DF2": [6.4, 7.6, 8.5], "r²SCAN+rVV10": [6.0, 7.2, 8.2], "optB88-vdW": [6.5, 7.7, 8.5], "RPBE": [6.4, 7.6, 8.5], "range": [0.5, 0.5, 0.3], "range_without_RPBE": [0.5, 0.5, 0.3]}}}, "in_rev-vdW-DF2": {"apart": {"Ru(CH2CHCHCH2)*": "Ru to 3 Ru; C to 3 Ru", "Ru(CH2CHCHCH)*": "Ru to 3 Ru; C to 3 Ru; H to 1 Ru; C to 1 Ru", "H*": "H to 3 Ru"}, "along_the_path": {"before": {"eV_against_the_top_on_the_structures_mesh": -0.38, "parting_C2–H4_Å": 1.14, "bonded": "Ru to 3 Ru; C to 3 Ru; C to 1 Ru"}, "top": {"eV_against_the_top_on_the_structures_mesh": 0.0, "parting_C2–H4_Å": 1.6, "bonded": "Ru to 3 Ru; C to 3 Ru; H to 1 Ru (×2); C to 1 Ru"}, "after": {"eV_against_the_top_on_the_structures_mesh": -0.59, "parting_C2–H4_Å": 2.73, "bonded": "Ru to 3 Ru; C to 3 Ru; H to 1 Ru; H to 3 Ru; C to 1 Ru"}}, "at_the_top": {"bonds_to_the_slab_Å": {"Ru1–Ru(s)": [2.32, 2.46, 2.5], "C2–Ru(s)": [2.08, 2.18, 2.27], "H3–Ru(s)": [1.99], "H4–Ru(s)": [1.68], "C5–Ru(s)": [2.32]}, "own_bonds_Å": {"C2–H3": 1.16, "C2–C5": 1.43, "Ru1–C7": 2.2, "C5–C7": 1.46, "Ru1–C9": 2.13, "C7–C9": 1.43}, "bader_charge_e": -0.37, "bader_charges_e": {"Ru1": 0.18, "C2": -0.34, "C5": -0.08, "C7": -0.1, "C9": -0.18}, "work_function_eV": {"clean": 5.3, "with_it": 4.51}, "d_band_centre_of_the_bonded_atoms_when_clean_eV": -1.46, "largest_move_of_a_slab_atom_Å": 0.18, "wavenumbers_cm-1": "837i 73 104 146 180 193 242 294 382 397 455 472 515 583 646 768 829 837 870 889 1075 1170 1177 1185 1275 1384 1429 1786 2371 3001 3015 3023 3086", "structure_Å": "Ru1 0.00 0.00 1.76; C2 -4.00 0.50 1.57; H3 -4.97 1.02 1.93; H4 -4.34 -1.05 1.77; C5 -2.86 0.89 2.34; H6 -2.91 1.86 2.85; C7 -1.90 -0.07 2.88; H8 -2.24 -1.11 2.90; C9 -0.80 0.31 3.71; H10 -0.40 -0.42 4.42; H11 -0.69 1.36 4.01; Ru(s) 1.48 -1.04 0.04; Ru(s) 0.06 1.55 0.04; Ru(s) -1.40 -1.07 0.04; Ru(s) -4.06 -0.98 0.11; Ru(s) -5.42 1.38 0.02; Ru(s) -2.68 1.38 0.08"}}, "run_times": ["a search for a fragment's poses with the learned potential PET-MAD (75 atoms): 792 s on 16 vCPUs (AMD EPYC).", "a search for a step's saddles with the learned potential PET-MAD (75 atoms): 643 s on 16 vCPUs (AMD EPYC).", "rev-vdW-DF2 search for a saddle and its ends in our DFT code, with the learned potential PET-MAD choosing the steps, 2 runs (75 atoms): 487 to 777 s each on 16 vCPUs (AMD EPYC).", "rev-vdW-DF2 relaxation of a slab in our DFT code (64 atoms): 29 s on 16 vCPUs (AMD EPYC).", "rev-vdW-DF2 single point on a slab in our DFT code, with a search for lower electronic states, 3 runs (64 to 75 atoms): 18 to 627 s each on 16 vCPUs (AMD EPYC, Intel Xeon).", "r²SCAN+rVV10 single point on a slab in our DFT code, with a search for lower electronic states, 2 runs (64 to 75 atoms): 115 to 215 s each on 16 vCPUs (AMD EPYC).", "optB88-vdW single point on a slab in our DFT code, with a search for lower electronic states, 2 runs (64 to 75 atoms): 35 to 68 s each on 16 vCPUs (AMD EPYC).", "RPBE single point on a slab in our DFT code, with a search for lower electronic states, 2 runs (64 to 75 atoms): 31 to 64 s each on 16 vCPUs (AMD EPYC).", "searches for saddles and their ends with a learned potential, and not DFT (75 atoms): 13 s on one shared H100.", "rev-vdW-DF2 force constants of an adsorbate by finite differences in our DFT code, 2 runs (75 atoms): 561 to 702 s each on 16 vCPUs (AMD EPYC)."]}